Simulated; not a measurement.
{"formula": "C18H11IN2O", "space_group": "P-1", "property": "spin–orbit splittings at the band edges", "method": {"name": "r²SCAN with spin–orbit coupling", "program": "dft", "known_error": "In our tests on 11 semiconductors with no atom heavier than tellurium, r²SCAN's split-off energies were typically 5% under the measured ones (in Carrier and Wei, arXiv:cond-mat/0403409), while its gaps are usually too narrow, and its spin splittings have had only one test against measurement (Sakano et al., arXiv:1205.3005)."}, "notes": ["The bands, and so the gap, were made self-consistent with spin–orbit coupling, with no atom moved.", "The crystal has an inversion, which with time reversal keeps every level twofold, so no band's spins are split.", "Coordinates of k are in the reciprocal axes of the conventional cell.", "The remaining notes are on the crystal's structure and ground state.", "In a crystal of molecules, the gap in r²SCAN+rVV10 was typically 35 to 45% narrower than by G₀W₀ in our tests."], "structure": {"cell": {"a": 7.082, "b": 8.26, "c": 13, "alpha": 95.95, "beta": 100.73, "gamma": 111.23}, "sites": [["C", "2i", 0.1142, 0.3762, 0.2805], ["C", "2i", 0.1337, 0.3966, 0.1763], ["C", "2i", 0.1385, 0.5162, 0.355], ["C", "2i", 0.1779, 0.5598, 0.1485], ["C", "2i", 0.2059, 0.7025, 0.2255], ["C", "2i", 0.2242, 0.8456, 0.3855], ["C", "2i", 0.2325, 0.8734, 0.4986], ["C", "2i", 0.2585, 0.0523, 0.6652], ["C", "2i", 0.2511, 0.8826, 0.2272], ["C", "2i", 0.2679, 0.2082, 0.8394], ["C", "2i", 0.2674, 0.0495, 0.5597], ["C", "2i", 0.2811, 0.2064, 0.7321], ["C", "2i", 0.2909, 0.3607, 0.9028], ["C", "2i", 0.3073, 0.2087, 0.5191], ["C", "2i", 0.3187, 0.3655, 0.6905], ["C", "2i", 0.3271, 0.5177, 0.8615], ["C", "2i", 0.333, 0.3616, 0.5834], ["C", "2i", 0.3411, 0.5206, 0.7577], ["H", "2i", 0.0785, 0.2484, 0.3036], ["H", "2i", 0.1191, 0.5078, 0.4346], ["H", "2i", 0.1115, 0.2829, 0.1186], ["H", "2i", 0.192, 0.5822, 0.0691], ["H", "2i", 0.2343, 0.9317, 0.6966], ["H", "2i", 0.2365, 0.0856, 0.8695], ["H", "2i", 0.281, 0.3611, 0.985], ["H", "2i", 0.3203, 0.2085, 0.4376], ["H", "2i", 0.3439, 0.6371, 0.9125], ["H", "2i", 0.3654, 0.4838, 0.5529], ["H", "2i", 0.3686, 0.6409, 0.7253], ["O", "2i", 0.2095, 0.747, 0.5454], ["N", "2i", 0.188, 0.68, 0.3281], ["N", "2i", 0.2609, 0.9659, 0.3217], ["I", "2i", 0.3015, -0.0013, 0.0957]], "relaxed_in": "r²SCAN+rVV10", "starting_structure": "a measured one from the Crystallography Open Database"}, "values": {"r²SCAN_gap_without_the_coupling_eV": 2.17, "r²SCAN_gap_with_the_coupling_eV": 2.16, "valence_top_at": "near k = (−0.04, 0.08, 0.08)", "conduction_bottom_at": "near k = (0.04, 0.33, −0.21)", "valence_spin_splitting_meV": 0, "valence_spin_splitting_coefficient_α_eV_Å": 0, "conduction_spin_splitting_meV": 0, "conduction_spin_splitting_coefficient_α_eV_Å": 0}, "ground_state": {"method": "r²SCAN+rVV10", "program": "dft", "energy_above_hull_meV_per_atom": 262, "magnetic_order": "none"}, "notes_on_the_results": {"notes": ["Without the coupling, neither edge is a threefold level that lies clear of the other bands, so no split-off energy is given.", "The remaining notes are on the crystal's structure and ground state.", "Its volume ends 9% smaller than in the measured structure from which it began. The calculation leaves out thermal and zero-point expansion."]}, "run_times": {"this_property": ["r²SCAN single point, 2 runs (66 atoms): 15 s (18 k-points) and 17 s (72 k-points) on 16 vCPUs.", "r²SCAN single point with band energies, 2 runs (66 atoms, 18 k-points): 15 s (bands at 23 k-points) and 60 s (bands at 95 k-points) on 16 vCPUs.", "r²SCAN+SOC single point with band energies (66 atoms, 18 k-points, with a search for the band edges over many further k-points): 68 s on 16 vCPUs (Intel Xeon).", "Together these used 47 vCPU-minutes."]}}